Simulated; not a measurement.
{"material": "Ta(110) on Ta-ended Ta₂B(001) (CuAl₂ structure)", "family": "metal films on borides", "design": {"metal": "Ta(110)", "substrate": "Ta2B(001):Ta"}, "interface": "Ta(110) on Ta-ended Ta₂B(001) (CuAl₂ structure)", "metal_structure": "bcc", "model": "A clean film on a clean face, at 0 K. It is strained to a common cell with at least six of its atoms to a layer, and never to a smaller one or a multiple of that, even where the two lattices match, so it usually meets the face at many different sites. The work of adhesion is the work to part them, or twice the metal's surface energy if that is less. The contact angle follows from it by the Young–Dupré equation.", "method": "r²SCAN+rVV10 with PAW at 450 eV, in the DFT code. The learned potential PET-MAD searched for the face's reconstruction and the film's placing, and DFT relaxed the lowest that it found, with the ceramic's lower half held and the film's outer layers rigid. There is no dipole correction. Each material's crystal and surface energy, and an insulator's band edges, were calculated once beforehand, and aren't among this design's timed runs.", "check_against_measurements": {"summary": "The work of adhesion was compared with published wetting, mostly read at second hand (Samsonov 1973, Passerone 2006 and 2007, and others). Nearly all is of liquid drops, whose works were divided by 0.78, the median ratio of the liquids' measured tensions to the calculated surface energies. On 18 pairs, changes were 1.21 J/m² off, against 1.36 for predicting none. All 18 were calculated to wet fully, though 13 were measured at over 90°, perhaps on oxidised faces. Each value is then twice the metal's surface energy, whatever the substrate. With one disputed pair, Cu on TiB₂, the method is no better than predicting no change. The height is unchecked. Those pairs are all on TiB₂, ZrB₂ and HfB₂, so the other borides are unchecked, as are films of Sb, Bi and compounds.", "properties": {"work of adhesion": {"bar": "missed, with an error in a change of 1.21 J/m² where at most 0.45 was allowed, and 55% of signs right where 80% were needed", "least_change_taken_as_resolved": "1.3 J/m²"}}}, "warnings": ["This face's ending names its highest atoms, or an ionic crystal's highest cation, which needn't make up its whole outer plane."], "work_of_adhesion_J_per_m2": 4.9, "work_to_part_J_per_m2": 4.9, "work_to_part_before_sides_relax_J_per_m2": 5.11, "work_to_part_by_PET_MAD_J_per_m2": 4.53, "given_back_as_sides_relax_J_per_m2": {"film": 0.08, "ceramic": 0.13}, "contact_angle_degrees": 45, "metal_surface_energy_J_per_m2": 2.86, "ceramic_surface_energy_mean_of_both_faces_J_per_m2": 3.34, "first_layer_above_highest_ceramic_atom_angstrom": 2.45, "first_layer_to_nearest_ceramic_atom": {"Ta–Ta": {"least_angstrom": 2.76, "mean_angstrom": 2.88, "film_atoms": 9, "film_atoms_near_the_least": 8, "near_means_within_angstrom": 0.35}, "Ta–B": {"least_angstrom": 3.52, "mean_angstrom": 4.05, "film_atoms": 9, "film_atoms_near_the_least": 1, "near_means_within_angstrom": 0.35}}, "in_the_top_angstrom_of_a_cell_of_the_bare_face": "4 Ta", "area_angstrom2": 66.7, "film_principal_strains": [0.0118, -0.0461], "angle_as_laid_between_film_shortest_in_plane_bond_and_face_shortest_repeat_degrees": 26.6, "k_mesh": [3, 3, 1], "crystals": ["Ta₂B is indexed in I4/mcm, with a = 5.775 Å, c = 4.853 Å, as DFT relaxed it. It started from the Crystallography Open Database's entry 1511330, which PET-MAD relaxed first."], "structure_relaxed_by_PET_MAD": {"cell_angstrom": [[5.775, 5.775, 0.0], [-5.775, 5.775, 0.0], [0.0, 0.0, 28.525]], "elements": ["Ta", "Ta", "Ta", "Ta", "Ta", "Ta", "Ta", "Ta", "B", "B", "B", "B", "Ta", "Ta", "Ta", "Ta", "Ta", "Ta", "Ta", "Ta", "B", "B", "B", "B", "Ta", "Ta", "Ta", "Ta", "Ta", "Ta", "Ta", "Ta", "B", "B", "B", "B", "Ta", "Ta", "Ta", "Ta", "Ta", "Ta", "Ta", "Ta", "B", "B", "B", "B", "Ta", "Ta", "Ta", "Ta", "Ta", "Ta", "Ta", "Ta", "Ta", "Ta", "Ta", "Ta", "Ta", "Ta", "Ta", "Ta", "Ta", "Ta", "Ta", "Ta", "Ta", "Ta", "Ta", "Ta", "Ta", "Ta", "Ta", "Ta", "Ta", "Ta", "Ta", "Ta", "Ta", "Ta", "Ta", "Ta"], "positions_angstrom": [[-0.947, 3.873, 13.478], [-0.844, 9.818, 13.463], [0.944, 7.683, 13.476], [0.84, 1.731, 13.461], [-3.738, 4.906, 13.426], [1.902, 4.554, 13.497], [3.733, 6.642, 13.425], [-1.9, 6.989, 13.494], [-2.886, 2.886, 12.401], [-2.886, 8.662, 12.145], [-0.001, 11.549, 12.013], [-0.001, 5.776, 12.215], [1.933, 6.747, 11.028], [-3.825, 6.744, 10.997], [-1.001, 1.959, 11.029], [-0.946, 7.711, 11.002], [-1.933, 4.803, 11.03], [3.824, 4.806, 10.995], [1.002, 9.592, 11.029], [0.947, 3.841, 11.003], [0.001, -0.001, 9.984], [-0.0, 5.774, 9.878], [-2.888, 2.887, 9.772], [2.887, 2.887, 9.856], [-0.963, 3.85, 8.572], [-0.963, 9.626, 8.572], [0.963, 7.7, 8.572], [0.963, 1.925, 8.572], [-3.85, 4.812, 8.572], [1.925, 4.812, 8.572], [3.85, 6.738, 8.572], [-1.925, 6.738, 8.572], [-2.888, 2.888, 7.351], [2.888, 2.888, 7.351], [5.775, 5.775, 7.35], [-0.0, 5.775, 7.35], [1.92, 6.743, 6.147], [-3.856, 6.743, 6.147], [-0.968, 1.92, 6.148], [-0.968, 7.695, 6.148], [-1.92, 4.808, 6.148], [3.855, 4.808, 6.148], [0.967, 9.63, 6.148], [0.967, 3.854, 6.148], [-0.0, 11.55, 5.5], [-0.0, 5.774, 5.5], [-2.888, 2.888, 5.5], [2.887, 2.888, 5.5], [6.202, 9.345, 15.957], [4.9, 6.822, 15.918], [9.292, 10.011, 15.919], [4.114, 11.154, 15.881], [2.885, 8.66, 15.737], [7.427, 11.946, 15.881], [8.028, 7.32, 15.918], [0.87, 10.506, 15.917], [5.341, 13.758, 15.955], [7.721, 9.654, 18.31], [6.408, 7.078, 18.291], [5.136, 4.474, 18.291], [5.772, 11.551, 18.279], [4.471, 9.005, 18.26], [3.237, 6.438, 18.284], [3.822, 13.448, 18.309], [2.531, 10.888, 18.284], [1.297, 8.321, 18.261], [6.09, 9.312, 20.694], [4.807, 6.745, 20.694], [9.298, 9.954, 20.694], [4.165, 11.237, 20.694], [2.882, 8.67, 20.694], [7.374, 11.878, 20.694], [8.015, 7.387, 20.694], [0.957, 10.595, 20.694], [5.448, 13.804, 20.694], [7.694, 9.633, 23.025], [6.411, 7.066, 23.025], [5.128, 4.499, 23.025], [5.769, 11.558, 23.025], [4.486, 8.991, 23.025], [3.202, 6.424, 23.025], [3.844, 13.483, 23.025], [2.561, 10.916, 23.025], [1.277, 8.349, 23.025]]}, "structure_relaxed_by_DFT": {"cell_angstrom": [[5.775, 5.775, 0.0], [-5.775, 5.775, 0.0], [0.0, 0.0, 28.525]], "elements": ["Ta", "Ta", "Ta", "Ta", "Ta", "Ta", "Ta", "Ta", "B", "B", "B", "B", "Ta", "Ta", "Ta", "Ta", "Ta", "Ta", "Ta", "Ta", "B", "B", "B", "B", "Ta", "Ta", "Ta", "Ta", "Ta", "Ta", "Ta", "Ta", "B", "B", "B", "B", "Ta", "Ta", "Ta", "Ta", "Ta", "Ta", "Ta", "Ta", "B", "B", "B", "B", "Ta", "Ta", "Ta", "Ta", "Ta", "Ta", "Ta", "Ta", "Ta", "Ta", "Ta", "Ta", "Ta", "Ta", "Ta", "Ta", "Ta", "Ta", "Ta", "Ta", "Ta", "Ta", "Ta", "Ta", "Ta", "Ta", "Ta", "Ta", "Ta", "Ta", "Ta", "Ta", "Ta", "Ta", "Ta", "Ta"], "positions_angstrom": [[-0.961, 3.886, 13.437], [-0.913, 9.705, 13.397], [0.961, 7.666, 13.437], [0.912, 1.846, 13.396], [-3.757, 4.888, 13.41], [1.871, 4.65, 13.418], [3.759, 6.663, 13.411], [-1.87, 6.9, 13.416], [-2.888, 2.888, 12.291], [-2.888, 8.662, 12.147], [0.0, 11.551, 12.078], [0.0, 5.775, 12.198], [1.939, 6.745, 11.004], [-3.834, 6.734, 10.971], [-0.975, 1.951, 11.001], [-0.954, 7.706, 10.974], [-1.939, 4.805, 11.004], [3.834, 4.816, 10.972], [0.975, 9.6, 11.001], [0.954, 3.845, 10.974], [-0.0, 0.0, 9.894], [0.0, 5.775, 9.81], [-2.888, 2.888, 9.755], [2.887, 2.888, 9.808], [-0.963, 3.85, 8.572], [-0.963, 9.626, 8.572], [0.963, 7.7, 8.572], [0.963, 1.925, 8.572], [-3.85, 4.812, 8.572], [1.925, 4.812, 8.572], [3.85, 6.738, 8.572], [-1.925, 6.738, 8.572], [-2.888, 2.888, 7.351], [2.888, 2.888, 7.351], [5.775, 5.775, 7.35], [-0.0, 5.775, 7.35], [1.92, 6.743, 6.147], [-3.856, 6.743, 6.147], [-0.968, 1.92, 6.148], [-0.968, 7.695, 6.148], [-1.92, 4.808, 6.148], [3.855, 4.808, 6.148], [0.967, 9.63, 6.148], [0.967, 3.854, 6.148], [-0.0, 11.55, 5.5], [-0.0, 5.774, 5.5], [-2.888, 2.888, 5.5], [2.887, 2.888, 5.5], [6.203, 9.31, 15.929], [4.912, 6.816, 15.91], [9.278, 10.031, 15.877], [4.162, 11.164, 15.852], [2.885, 8.666, 15.815], [7.385, 11.942, 15.851], [8.046, 7.303, 15.875], [0.86, 10.518, 15.91], [5.345, 13.797, 15.929], [7.72, 9.665, 18.277], [6.414, 7.078, 18.262], [5.132, 4.48, 18.262], [5.773, 11.554, 18.276], [4.485, 9.013, 18.267], [3.232, 6.452, 18.262], [3.826, 13.444, 18.277], [2.539, 10.881, 18.262], [1.286, 8.32, 18.267], [6.094, 9.309, 20.629], [4.81, 6.742, 20.629], [9.302, 9.951, 20.629], [4.169, 11.234, 20.629], [2.885, 8.667, 20.629], [7.377, 11.876, 20.629], [8.019, 7.384, 20.629], [0.96, 10.592, 20.629], [5.452, 13.801, 20.629], [7.698, 9.63, 22.96], [6.415, 7.063, 22.96], [5.131, 4.496, 22.96], [5.773, 11.555, 22.96], [4.49, 8.988, 22.96], [3.206, 6.422, 22.96], [3.848, 13.48, 22.96], [2.564, 10.913, 22.96], [1.281, 8.346, 22.96]]}, "run_times": ["search of a film's placings with PET-MAD (84 atoms): 53 s on 16 vCPUs (AMD EPYC).", "r²SCAN+rVV10 relaxation of a slab, 5 runs (36 to 84 atoms): 35 to 176 s each on 16 vCPUs (AMD EPYC, Intel Xeon)."]}